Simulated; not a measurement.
{"formula": "Y5Zr", "space_group": "Amm2", "property": "a calculation that gave no result", "of": {"calculation": "the spins' linear response", "settings": {"transition": "Curie", "functional": "r2SCAN"}}, "method": {"name": "the spins' linear response, for the crystal as relaxed in r²SCAN", "program": "dft"}, "caution": "The crystal's structure or ground state is in some doubt; see the notes after the results.", "structure": {"cell": {"a": 5.675, "b": 3.572, "c": 18.592}, "sites": [["Y", "2a", 0, 0, 0], ["Y", "2a", 0, 0, 0.3286], ["Y", "2a", 0, 0, 0.6592], ["Y", "2b", 0.5, 0, 0.213], ["Y", "2b", 0.5, 0, 0.8914], ["Zr", "2b", 0.5, 0, 0.5518]], "relaxed_in": "r²SCAN", "starting_structure": "a calculated one from the Alexandria database"}, "ground_state": {"method": "r²SCAN", "program": "dft", "energy_above_hull_meV_per_atom": 85, "magnetic_order": "ferromagnetic", "kind_of_order_is_decided_in_this_method": false}, "notes_on_the_results": {"notes": ["The calculation in r²SCAN gave no ordering temperature. The response couldn't be completed, as happens where a moment dies on the finer mesh or the state is unstable, so there are no values.", "The remaining notes are on the crystal's structure and ground state.", "Another structure of this formula, one from Alexandria in space group Cm, lies 12 meV per atom below the crystal.", "The magnetic order is undecided, since the lowest states are too close to rank with confidence. DFT often gives a metal weak moments that the real one lacks, so this one's may not be real."]}, "run_times": {"this_calculation": ["r²SCAN single point (6 atoms, 135 k-points, spin-polarised, light settings): 34 s on 4 vCPUs (Intel Xeon).", "r²SCAN single point with exchange couplings, stopped by an error (6 atoms, 675 k-points, spin-polarised): 6.1 min on 16 vCPUs (Intel Xeon).", "Together these used 99 vCPU-minutes."]}}